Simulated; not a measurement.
{"formula": "YMg2S3", "space_group": "P-3m1", "property": "relaxed structure and formation energy", "method": {"name": "r²SCAN", "program": "dft", "known_error": "On compounds other than oxides and halides in our tests, it missed measured formation enthalpies by 0.06 eV per atom and volumes by 1.6% on average. Its competing phases and elements may have used any of our builds. Put on one zero, their energies agreed within 0.13 meV per atom in nine of ten, but about one magnetic run in fifty ended in another state."}, "notes": ["A learned potential took the relaxation's first steps, and DFT finished it. No distortion of lower symmetry was looked for, except any that an order of spins or orbitals brings, so the crystal may be unstable against one.", "The hull is built from a list of measured and predicted phases of these elements, in the same method. Most of those were relaxed by a learned potential and then loosely by DFT, which in a few left the potential's cell as it was.", "In our tests the cohesive energies of 22 transition metals missed by 0.4 eV per atom on average, and a compound carries its elements' errors in proportion.", "The states at the Fermi level are averaged over about 0.1 eV.", "A label such as S1 counts that element's sites, in the structure's order.", "The formation energy is relative to hcp Y (ferromagnetic in r²SCAN, unlike the real metal; the moments lower that metal by about 40 meV per Y atom), hcp Mg and orthorhombic S₈.", "Our list of phases has no other structure of this formula, so none was compared."], "structure": {"cell": {"a": 3.723, "c": 9.428}, "sites": [["Y", "1a", 0, 0, 0], ["Mg", "2d", "1/3", "2/3", 0.3414], ["S", "1b", 0, 0, 0.5], ["S", "2d", "1/3", "2/3", 0.8143]], "relaxed_in": "r²SCAN", "before_relaxation": {"source": "a calculated one from the Open Quantum Materials Database", "space_group": "P-3m1", "cell": {"a": 3.724, "c": 9.459}, "sites": [["Y", "1a", 0, 0, 0], ["Mg", "2d", "1/3", "2/3", 0.3415], ["S", "1b", 0, 0, 0.5], ["S", "2d", "1/3", "2/3", 0.8138]]}}, "values": {"formation_energy_eV_per_atom": -1.801, "energy_above_hull_meV_per_atom": 74, "cohesive_energy_eV_per_atom": 4.54, "band_gap_eV": 0.0, "states_at_fermi_level_per_eV_per_atom": 0.21, "unenhanced_sommerfeld_coefficient_mJ_per_K2_per_mol_of_atoms": 0.49, "density_g_per_cm3": 3.43, "volume_Å3_per_atom": 18.86, "magnetic_order": "none", "dimensions_of_bonding": 3, "is_polar": false, "nearest_neighbours_Å": {"Mg–S": 2.6, "Y–S": 2.77}, "neighbours": {"Y": "6 S at 2.77 Å [YS₆ octahedron, angles 84 to 96°]", "Mg": "6 S (3 at 2.60 and 3 at 2.62 Å) [MgS₆ octahedron]", "S1": "6 Mg at 2.62 Å", "S2": "3 Mg at 2.60 Å and 3 Y at 2.77 Å"}, "shortest_distances_of_other_pairs_Å": {"Mg–Mg": 3.68, "Y–Y": 3.72, "Y–Mg": 3.87}, "lowest_mixture_of_other_formulas": [{"formula": "MgS", "space_group": "Fm-3m", "share_of_atoms": 0.619, "formation_energy_eV_per_atom": -1.677, "structure_is_from": "the Materials Project"}, {"formula": "Y7S8", "space_group": "Fm-3m", "share_of_atoms": 0.357, "formation_energy_eV_per_atom": -2.345, "structure_is_by_analogy": true}, {"formula": "Mg", "share_of_atoms": 0.024}], "energy_above_that_mixture_meV_per_atom": 74}, "notes_on_the_results": {"notes": ["Through its 6 S, Y shares edges with 6 Y and 6 Mg, and corners with 6 Mg. Through its 6 S, Mg shares edges with 3 Y and 9 Mg, and corners with 3 Y and 3 Mg (Mg–S–Mg 180°).", "Weak moments appear on a coarse mesh of k-points, but not on the finest."]}, "run_times": {"relaxation_and_ground_state": ["The learned potential PET-MAD, first guess at the structure, which DFT may not use (6 atoms): 14 s on 4 vCPUs (AMD EPYC).", "r²SCAN single point, 8 runs: from 6 s (6 atoms, 72 k-points, spin-polarised) to 21 s (6 atoms, 882 k-points, spin-polarised) on 4 vCPUs (AMD EPYC), summing to 78 s.", "r²SCAN single point, 2 runs (12 atoms, 200 k-points, spin-polarised, light settings): 6 to 7 s each on 16 vCPUs (AMD EPYC).", "r²SCAN relaxation (6 atoms, 400 k-points, spin-polarised, 5 steps): 8 s on 16 vCPUs (AMD EPYC).", "r²SCAN single point with band energies (6 atoms, 540 k-points, bands at 202 k-points): 12 s on 4 vCPUs (AMD EPYC).", "Together these used 13 vCPU-minutes."]}}